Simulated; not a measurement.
{"formula": "MnNi", "space_group": "P4/mmm", "property": "relaxed structure and ground state", "method": {"name": "vdW-DF3-opt2", "program": "VASP 6.6.1", "in_general": "The crystal is relaxed with density functional theory in VASP, a plane-wave PAW code, using vdW-DF3-opt2, a nonlocal van der Waals functional, with spin. DFT starts from a learned potential's guess (PET-MAD or PET-OMat) where that lies near the starting structure, and from the starting structure too where the guess goes far. A few collinear magnetic orders are tried wherever a moment survives, and the relaxation keeps the starting symmetry unless such an order lowers it. All this is at 0 K, for perfectly ordered crystals, without zero-point energy, spin–orbit coupling or a Hubbard U. VASP gives the energies, forces and stresses, and our own optimiser moves the atoms and the cell, with the stress corrected for the finite cutoff.", "caveats": ["This functional's exchange is a GGA's, which makes a magnetic insulator's gap far too narrow, or closes it. In our test rev-vdW-DF2 gave NiCl₂ 1.0 eV, where HSE06 gave 4.2."]}, "notes": ["This functional's exchange is a GGA's, which makes a magnetic insulator's gap far too narrow, or closes it. In our test rev-vdW-DF2 gave NiCl₂ 1.0 eV, where HSE06 gave 4.2."], "caution": "Some of these results are doubtful; see the notes after them.", "structure": {"cell": {"a": 2.52, "c": 3.566}, "sites": [["Mn", "1a", 0, 0, 0], ["Ni", "1d", 0.5, 0.5, 0.5]], "relaxed_in": "vdW-DF3-opt2", "starting_structure": "a calculated one from the Open Quantum Materials Database", "before_relaxation": {"space_group": "P4/mmm", "cell": {"a": 2.703, "c": 3.289}, "sites": [["Mn", "1a", 0, 0, 0], ["Ni", "1d", 0.5, 0.5, 0.5]]}}, "values": {"volume_Å3_per_atom": 11.32, "density_g_per_cm3": 8.33, "formation_energy_eV_per_atom": -0.16, "band_gap_eV": 0.0, "magnetic_order": "antiferromagnetic", "net_spin_moment_μB_per_formula_unit": 0.0, "largest_atomic_spin_moment_μB": 2.93}, "notes_on_the_results": {"notes": ["Relaxed MnNi: space group P4/mmm, 2 atoms in the primitive cell, 11.32 Å³ per atom, 8.33 g/cm³", "Neighbours: Mn has 4 Mn at 2.52 Å and 8 Ni at 2.52 Å [cuboctahedron]. Ni has 4 Ni at 2.52 Å and 8 Mn at 2.52 Å [cuboctahedron].", "DFT ends in this structure both from the starting structure and from a learned potential's guess.", "Formation energy: −0.160 eV per atom, from antiferromagnetic fcc Mn (space group Fm-3m, not its usual form) and ferromagnetic fcc Ni (space group Fm-3m).", "Magnetism: antiferromagnetic, with no net moment. Spins are opposed in all of the Mn–Mn pairs at 2.52 Å and in none at 3.56 Å. The spins form alternating (110) layers, 1.8 Å apart. The moments within atomic spheres, whose radii are about 0.4 of each atom's shortest bond and so grow with it, are Mn ±2.93 μB.", "This is the lowest state found from 19 collinear starts. On one structure close to the final one, rougher runs with fewer k-points give the states these energies in meV per Mn, by the share of Mn–Mn pairs that are opposed: this order (all at 2.52 Å and none at 3.56 Å), −413; all at 2.52 Å and 1/3 at 3.56 Å, −301; half at 2.52 Å and all at 3.56 Å, −70; parallel (1.9 μB on Mn), 0. With each relaxed and with the full k-points, this state lies 332 meV per Mn below parallel spins. The list leaves out further states, from +50 up.", "This order's structure is far from that of the state with which it's compared, and no relaxation from it ended with parallel spins, so their difference isn't counted as a coupling.", "Band gap (vdW-DF3-opt2): none, so it is a metal. Its electrons could fill whole bands, but these overlap the next by at least 1.61 eV. The density of states at the Fermi level, averaged over about 0.1 eV, is 0.24 per eV per atom."]}, "run_times": {"this_calculation": ["The learned potential PET-OMat, first guess at the structure, which DFT may not use (2 atoms): 12 s on 4 vCPUs (AMD EPYC).", "VASP, vdW-DF3-opt2 single point, 27 runs (spin-polarised, light settings): from 13 s (2 atoms, 192 k-points) to 3.1 min (8 atoms, 448 k-points) on 16 vCPUs, summing to 23 min.", "The learned potential PET-OMat, finite-difference Hessian to precondition DFT's relaxation, 16 runs: from 8 s to 13 s (both of those: 4 atoms) on 4 vCPUs (AMD EPYC), summing to 2.8 min.", "VASP, vdW-DF3-opt2 relaxation, 16 runs: from 72 s (2 atoms, 720 k-points, spin-polarised, 4 steps) to 10 min (4 atoms, 384 k-points, spin-polarised, 13 steps) on 16 vCPUs, summing to 71 min.", "VASP, vdW-DF3-opt2 single point with band energies (4 atoms, 2,420 k-points, bands at 224 k-points, spin-polarised): 2.9 min on 16 vCPUs (AMD EPYC).", "Together these used 26 vCPU-hours."]}}